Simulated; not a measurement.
{"material": "monolayer phosphorene on Al(110)", "family": "contacts to monolayer semiconductors", "design": {"channel": "phosphorene", "contact": "Al", "face": "(110)"}, "system": "monolayer phosphorene on Al(110)", "channel": "phosphorene", "contact": "Al", "contact_structure": "fcc", "contact_face": "(110)", "method": "One unstrained sheet on a slab of the contact, relaxed in r²SCAN+rVV10 by our DFT code, with 0.1 eV of Gaussian smearing, from a structure that the learned potential PET-MAD had chosen and relaxed. The Fermi level and the electrostatic potential are from r²SCAN+rVV10 single points in our DFT code. The work of separation is from r²SCAN+rVV10 single points on the whole and its two parts, in our DFT code. The free sheet's HSE06 band edges, from our DFT code, with corrections for spin–orbit coupling and the k-mesh from r²SCAN+rVV10 in VASP 6.6.1 (our patched build), are placed by the electrostatic potential at the sheet's innermost atoms. The values are the cells' weighted mean. The sheet can shift the work function even of this contact's underside, so that is taken from a single point on each bare slab, with the contact's atoms left in place, in r²SCAN+rVV10 in our DFT code. The change in the vacuum level is counted from that bare underside too, so it includes any change that the sheet makes by moving the contact's top atoms.", "check_against_measurements": {"summary": "Against published spectra of 18 monolayers on clean conductors (such as those of Bruix et al.), hole barriers were 0.20 eV off (root mean square, and 0.64 at worst), and the change from one channel to another 0.13 eV off, while three monolayer transistors' electron barriers (Xing et al. and Liu et al.) were 0.16 to 0.63 eV under the calculated ones. The change from one contact to another is much less sure: in those spectra it was 0.23 eV off, no better than predicting no change (0.20), and in devices, mostly of thicker flakes that were calculated as one sheet, it was 0.34 eV off against 0.42, a gain that rests on one laboratory's series, with only 5 of 14 large calculated changes measured at half their size or more. One more measured contact gave no result, as its relaxation didn't settle. A later comparison, with one spectrum each of MoSSe, WSSe, PtTe₂, phosphorene, arsenene and PbI₂ (such as that of Sakano et al.), was worse: their hole barriers were 0.38 eV off (0.73 for phosphorene), and a change of channel 0.41 eV, against 0.73 for predicting none. Beyond those, only the dichalcogenides of Mo and W, PtSe₂, InSe and GaSe were compared. The other properties, the metallic compounds and most of the other contacts weren't.", "properties": {"electron barrier": {"bar": "missed, with an error of 0.23 eV in a change of contact in spectra, against 0.20 for predicting no change, though it met the bar in devices and, over all the spectra, for a change of channel", "least_change_taken_as_resolved": "0.45 eV"}, "hole barrier": {"bar": "missed, with an error of 0.23 eV in a change of contact in spectra, against 0.20 for predicting no change, though it met the bar in devices and, over all the spectra, for a change of channel", "least_change_taken_as_resolved": "0.45 eV"}}, "failed": {"a barrier's change between two contacts, against spectra": "an error in a change of 0.23 eV, against a bar of 0.40 and 0.20 for predicting no change, though it beat that against devices"}}, "limits": "This is an ideal, clean and static contact to an undoped sheet, unlike a metal that is evaporated straight onto one. The free sheet's edges are moved rigidly, which leaves out the contact's screening of the gap and the mixing of their states. Barriers read from transistors can be far lower. Only pure Fe, Co and Ni have spin, and no charge density wave is looked for, though a contact's free top layer can relax into one. A thin slab's work function and the change in its vacuum level swing with its thickness, and the sheet can settle differently on each slab. Here the two slabs' changes are 0.09 eV apart (2.1% of the work function).", "definitions": "The electron barrier is the sheet's conduction edge less the Fermi level, and the hole barrier the Fermi level less its valence edge. The spacing is between the two facing planes of atoms. The work of separation parts the two without letting either relax.", "free_sheet": {"structure": "black phosphorus", "lattice_A": [3.287, 4.587], "ionisation_energy_eV": 5.432, "electron_affinity_eV": 3.915}, "values": {"electron_barrier_eV": null, "hole_barrier_eV": null, "work_function_of_slab_underside_eV": 4.017, "vacuum_level_change_on_adding_sheet_eV": 0.514, "rigid_work_of_separation_J_per_m2": 0.94, "spacing_between_outer_planes_A": 2.485}, "cells": [{"contact_thickness": "6 planes", "contact_strains": [0.0092, -0.0042], "area_A2": 45.22, "weight": 0.5, "values": {"electron_barrier_eV": null, "hole_barrier_eV": null, "work_function_of_slab_underside_eV": 3.957, "vacuum_level_change_on_adding_sheet_eV": 0.556, "rigid_work_of_separation_J_per_m2": 0.955, "spacing_between_outer_planes_A": 2.487}, "largest_force_eV_per_A": 0.021, "structure_from_learned_potential": {"cell_A": [[3.287, 4.587, 0.0], [-6.573, 4.587, 0.0], [0.0, 0.0, 25.641]], "symbols": ["P", "P", "P", "P", "P", "P", "P", "P", "P", "P", "P", "P", "Al", "Al", "Al", "Al", "Al", "Al", "Al", "Al", "Al", "Al", "Al", "Al", "Al", "Al", "Al", "Al", "Al", "Al", "Al", "Al", "Al", "Al", "Al", "Al"], "positions_A": [[-5.764, 11.861, 18.554], [-4.129, 13.307, 18.587], [-4.168, 14.127, 16.446], [-5.767, 15.671, 16.511], [-2.47, 7.309, 18.641], [-0.809, 8.75, 18.638], [-0.803, 9.56, 16.513], [-2.401, 11.104, 16.46], [-2.439, 11.932, 18.6], [-0.8, 13.373, 18.548], [-0.775, 14.205, 16.354], [-2.512, 15.617, 16.352], [-1.553, 4.599, 13.928], [1.542, 2.29, 13.933], [-3.178, 2.346, 13.915], [-0.116, -0.047, 13.916], [-2.454, 6.872, 12.726], [0.807, 4.602, 12.62], [-4.128, 4.602, 12.729], [-0.813, 2.283, 12.619], [0.0, 0.0, 11.123], [-3.287, 2.293, 11.123], [1.643, 2.293, 11.123], [-1.643, 4.586, 11.123], [-0.822, 2.293, 9.795], [-4.108, 4.586, 9.795], [0.822, 4.586, 9.795], [-2.465, 6.88, 9.795], [-1.643, 4.586, 8.296], [1.643, 2.293, 8.296], [-3.287, 2.293, 8.296], [0.0, 0.0, 8.296], [-2.465, 6.88, 7.0], [0.822, 4.586, 7.0], [-4.108, 4.586, 7.0], [-0.822, 2.293, 7.0]]}, "structure_after_dft": {"cell_A": [[3.287, 4.587, 0.0], [-6.573, 4.587, 0.0], [0.0, 0.0, 25.641]], "symbols": ["P", "P", "P", "P", "P", "P", "P", "P", "P", "P", "P", "P", "Al", "Al", "Al", "Al", "Al", "Al", "Al", "Al", "Al", "Al", "Al", "Al", "Al", "Al", "Al", "Al", "Al", "Al", "Al", "Al", "Al", "Al", "Al", "Al"], "positions_A": [[-5.76, 11.868, 18.582], [-4.131, 13.32, 18.6], [-4.171, 14.119, 16.416], [-5.761, 15.676, 16.489], [-2.469, 7.305, 18.646], [-0.808, 8.761, 18.649], [-0.804, 9.563, 16.491], [-2.395, 11.118, 16.42], [-2.435, 11.921, 18.602], [-0.805, 13.372, 18.576], [-0.76, 14.218, 16.317], [-2.52, 15.606, 16.318], [-1.556, 4.595, 13.925], [1.558, 2.289, 13.927], [-3.201, 2.324, 13.916], [-0.084, -0.028, 13.917], [-2.463, 6.877, 12.673], [0.819, 4.59, 12.599], [-4.11, 4.591, 12.675], [-0.817, 2.292, 12.599], [0.0, 0.0, 11.123], [-3.287, 2.293, 11.123], [1.643, 2.293, 11.123], [-1.643, 4.586, 11.123], [-0.822, 2.293, 9.805], [-4.108, 4.586, 9.805], [0.822, 4.586, 9.805], [-2.465, 6.88, 9.805], [-1.643, 4.586, 8.335], [1.643, 2.293, 8.335], [-3.287, 2.293, 8.335], [0.0, 0.0, 8.335], [-2.465, 6.88, 7.043], [0.822, 4.586, 7.043], [-4.108, 4.586, 7.043], [-0.822, 2.293, 7.043]]}}, {"contact_thickness": "7 planes", "contact_strains": [0.0092, -0.0042], "area_A2": 45.22, "weight": 0.5, "values": {"electron_barrier_eV": null, "hole_barrier_eV": null, "work_function_of_slab_underside_eV": 4.077, "vacuum_level_change_on_adding_sheet_eV": 0.471, "rigid_work_of_separation_J_per_m2": 0.925, "spacing_between_outer_planes_A": 2.483}, "largest_force_eV_per_A": 0.037, "structure_from_learned_potential": {"cell_A": [[3.287, 4.587, 0.0], [-6.573, 4.587, 0.0], [0.0, 0.0, 27.071]], "symbols": ["P", "P", "P", "P", "P", "P", "P", "P", "P", "P", "P", "P", "Al", "Al", "Al", "Al", "Al", "Al", "Al", "Al", "Al", "Al", "Al", "Al", "Al", "Al", "Al", "Al", "Al", "Al", "Al", "Al", "Al", "Al", "Al", "Al", "Al", "Al", "Al", "Al"], "positions_A": [[-5.758, 11.859, 19.984], [-4.124, 13.304, 20.016], [-4.164, 14.125, 17.874], [-5.763, 15.668, 17.941], [-2.466, 7.304, 20.071], [-0.804, 8.747, 20.067], [-0.798, 9.556, 17.942], [-2.397, 11.099, 17.887], [-2.436, 11.928, 20.029], [-0.796, 13.368, 19.979], [-0.771, 14.199, 17.782], [-2.507, 15.614, 17.781], [-1.544, 4.602, 15.359], [1.539, 2.282, 15.364], [-3.169, 2.352, 15.347], [-0.118, -0.057, 15.346], [-2.452, 6.871, 14.135], [0.811, 4.6, 14.029], [-4.124, 4.6, 14.134], [-0.811, 2.283, 14.029], [0.0, 0.0, 12.57], [-3.287, 2.293, 12.57], [1.643, 2.293, 12.57], [-1.643, 4.586, 12.57], [-0.822, 2.293, 11.175], [-4.108, 4.586, 11.175], [0.822, 4.586, 11.175], [-2.465, 6.88, 11.175], [-1.643, 4.586, 9.779], [1.643, 2.293, 9.779], [-3.287, 2.293, 9.779], [0.0, 0.0, 9.779], [-2.465, 6.88, 8.316], [0.822, 4.586, 8.316], [-4.108, 4.586, 8.316], [-0.822, 2.293, 8.316], [0.0, 0.0, 7.0], [-3.287, 2.293, 7.0], [1.643, 2.293, 7.0], [-1.643, 4.586, 7.0]]}, "structure_after_dft": {"cell_A": [[3.287, 4.587, 0.0], [-6.573, 4.587, 0.0], [0.0, 0.0, 27.071]], "symbols": ["P", "P", "P", "P", "P", "P", "P", "P", "P", "P", "P", "P", "Al", "Al", "Al", "Al", "Al", "Al", "Al", "Al", "Al", "Al", "Al", "Al", "Al", "Al", "Al", "Al", "Al", "Al", "Al", "Al", "Al", "Al", "Al", "Al", "Al", "Al", "Al", "Al"], "positions_A": [[-5.759, 11.877, 20.029], [-4.127, 13.319, 20.045], [-4.168, 14.124, 17.861], [-5.763, 15.671, 17.933], [-2.464, 7.295, 20.089], [-0.811, 8.763, 20.091], [-0.799, 9.559, 17.934], [-2.395, 11.105, 17.863], [-2.436, 11.913, 20.046], [-0.803, 13.354, 20.025], [-0.766, 14.207, 17.749], [-2.512, 15.609, 17.749], [-1.554, 4.6, 15.371], [1.556, 2.282, 15.371], [-3.21, 2.319, 15.359], [-0.075, -0.024, 15.358], [-2.46, 6.88, 14.09], [0.822, 4.586, 14.015], [-4.112, 4.587, 14.09], [-0.82, 2.295, 14.015], [0.0, 0.0, 12.564], [-3.287, 2.293, 12.564], [1.643, 2.293, 12.564], [-1.643, 4.586, 12.564], [-0.822, 2.293, 11.179], [-4.108, 4.586, 11.179], [0.822, 4.586, 11.179], [-2.465, 6.88, 11.179], [-1.643, 4.586, 9.783], [1.643, 2.293, 9.783], [-3.287, 2.293, 9.783], [0.0, 0.0, 9.783], [-2.465, 6.88, 8.35], [0.822, 4.586, 8.35], [-4.108, 4.586, 8.35], [-0.822, 2.293, 8.35], [0.0, 0.0, 7.011], [-3.287, 2.293, 7.011], [1.643, 2.293, 7.011], [-1.643, 4.586, 7.011]]}}], "notes_on_the_results": {"why_null": "Values of electron_barrier_eV and hole_barrier_eV that aren't known to be sound are left out."}, "run_times": ["starting structure from the learned potential PET-MAD, 2 runs (36 to 40 atoms): 32 to 42 s each on 16 vCPUs (AMD EPYC).", "r²SCAN+rVV10 relaxation in our DFT code, 2 runs (36 to 40 atoms): 62 to 66 s each on 16 vCPUs (AMD EPYC, Intel Xeon).", "r²SCAN+rVV10 single point in our DFT code, 2 runs (36 to 40 atoms): 54 to 101 s each on 16 vCPUs (AMD EPYC, Intel Xeon).", "r²SCAN+rVV10 single points on the whole and its two parts in our DFT code, 2 runs (36 to 40 atoms): 32 to 43 s each on 16 vCPUs (AMD EPYC, Intel Xeon).", "single point in r²SCAN+rVV10, in our DFT code, 2 runs (24 to 28 atoms): 17 to 24 s each on 8 vCPUs (AMD EPYC, Intel Xeon)."]}